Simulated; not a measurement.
{"formula": "Ag6ZnIn", "space_group": "P4/mmm", "property": "plasma frequency and Fermi velocity", "method": {"name": "r²SCAN", "program": "The DFT code and BoltzTraP2 26.3.1", "known_error": "In our tests on 28 metals, its plasma frequencies missed the measured ones by 13% in the median and were mostly too high, most of all in the magnets Fe and FeSn, at 1.7 and 2.6 times the measured."}, "notes": ["BoltzTraP2 interpolated the bands from 4368 irreducible k-points. The sums over the Fermi surface are at 300 K, without spin–orbit coupling. The plasma frequency is Drude's, unscreened. All electrons are taken to have one mean free path λ, which isn't calculated. Correlations that make electrons heavier are left out."], "values": {"plasma_frequency_eV": 7.79, "rms_fermi_velocity_1e5_m_per_s": 12.0, "resistivity_times_mean_free_path_1e-16_ohm_m2": 10.2, "lowest_plasma_frequency_eV": 7.62, "highest_plasma_frequency_eV": 8.11, "resistivity_times_mean_free_path_along_best_axis_1e-16_ohm_m2": 9.57, "resistivity_times_mean_free_path_along_worst_axis_1e-16_ohm_m2": 10.5}, "structure": {"cell": {"a": 5.835, "c": 4.095}, "sites": [["Ag", "2e", 0, 0.5, 0.5], ["Ag", "4j", 0.2427, 0.2427, 0], ["Zn", "1b", 0, 0, 0.5], ["In", "1d", 0.5, 0.5, 0.5]], "relaxed_in": "r²SCAN", "starting_structure": "a calculated one from the Alexandria database"}, "ground_state": {"method": "r²SCAN", "program": "dft", "energy_above_hull_meV_per_atom": 18, "magnetic_order": "none"}, "notes_on_the_results": {"notes": ["The plasma frequency is 7.62 eV in the ab plane and 8.11 along c, with a root mean square of 7.79. On their own k-mesh, these sums have 0.28 states per eV and atom at the Fermi level.", "The resistivity times λ is 10.5 × 10⁻¹⁶ Ω m² in the ab plane and 9.57 along c, with a harmonic mean of 10.2.", "The remaining notes are on the crystal's structure and ground state.", "The crystal's relaxation began in space group Amm2 with 8 atoms in the primitive cell, and ended within 0.03 Å of the higher symmetry of space group P4/mmm."]}, "run_times": {"this_property": ["r²SCAN single point with band energies (8 atoms, 300 k-points, bands at 97 k-points): 22 s on 4 vCPUs (AMD EPYC).", "r²SCAN single point with band energies, 12 runs (8 atoms, 300 k-points): from 9 s (bands at 240 k-points) to 23 s (bands at 1,092 k-points) on 16 vCPUs (AMD EPYC), summing to 3.3 min.", "BoltzTraP2, band interpolation and Boltzmann transport, 4 runs (8 atoms, 4 bands): from 8 s (97 irreducible k-points) to 23 s (1,596 irreducible k-points) on 4 vCPUs (AMD EPYC), summing to 49 s.", "BoltzTraP2, band interpolation and Boltzmann transport (8 atoms, 4 bands, 4,368 irreducible k-points): 58 s on 32 vCPUs (Intel Xeon).", "Together these used 89 vCPU-minutes."]}}